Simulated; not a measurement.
{"material": "amorphous SiO₂/largely crystalline HfO₂ with an oxide layer of 50% Nb and 50% Sc, at 10.9×10¹⁴ cations/cm²", "family": "thinner and thicker dipole layers between amorphous silica and largely crystalline hafnia", "design": {"dopant": "Nb", "codopant": "Sc", "share": 50, "cations": 12}, "added_cations_1e14_per_cm2": {"Nb": 5.44, "Sc": 5.44}, "method": "Learned potentials made this structure. NEP89 quenched the two films, and PET-MAD relaxed them, and then, with every mass set to 25 u, melted the middle of the stack at 5000 K, held it at 3200 K for 4.5 ps, cooled it to 1400 K in 9 ps and then to 100 K, and relaxed it. r²SCAN at 500 eV (PAW, Γ point, dipole correction) then relaxed it for up to 12 steps, towards 0.12 eV/Å. Atoms tagged 0 stayed where the potentials put them, and those tagged 2 moved as one body. The undoped stacks' and crystalline oxides' values were calculated beforehand in the DFT code, with the same PAW files. A threshold shift is the vacuum step of a blank, which is the same stack with a layer of HfO₂, less this stack's. The blank's layer has as many cations as this one. What HSE06 adds to the blank is taken from a blank with eight. No cell was tested for whether bonds still join the silica to the hafnia.", "check_against_measurements": "At this dose the method failed its check. With La, Al and Y, mean shifts from the blank were 0.37 V off, where predicting no shift gives 0.29, though the three came out in the measured order. From the stack with no layer, which wasn't the check's zero, they were 0.20 V off. The measured values were interpolated or scaled from other doses, and the other elements and quantities are unchecked at this one. No measured shift was compared for Nb. Measured with Sc alone, in other stacks: −0.05 V for a whole film of its oxide, with fixed charge taken out (Adachi et al., ECS Transactions 11(4), 157, 2007).", "limits": "There is no silicon channel, gate metal or fixed charge, and the layer was put at the interface by hand. The potentials have no explicit long-range electrostatics. PET-MAD's energies favour large dipoles more than r²SCAN's do, so it probably exaggerates differences between layers. The slab's free faces can set its gap. The melt's height is fixed by an assumed volume for each oxide, which the added thickness mostly repeats.", "note": "This is one small glass. Its step scatters from glass to glass by 0.6 to 1.2 V, depending on the layer, so only the mean of many is a prediction. A state's shares are as the DFT code divides it among the atoms, and another division would give other shares.", "zero_of_the_shifts": "The blank only adds HfO₂ to HfO₂, which should shift nothing, yet its vacuum step lies 0.41 ± 0.05 V from that of the stack with no layer, for an unknown cause. So the zero of these shifts is unsure by about that much, and those from the blank were mostly more negative than the measured ones. This layer's mean shift is negative from the blank and positive from the stack with no layer, so the calculation doesn't show which way it moves a threshold.", "threshold_shift_of_all_cells_V": {"mean": -0.199, "standard_error": 0.065, "cells": 128, "mean_from_the_stack_with_no_layer": 0.211}, "r2SCAN": {"vacuum_step_hafnia_less_silica_eV": -2.084, "slab_gap_eV": 3.446, "highest_filled_state_shares": {"O": 0.94, "Si": 0.0, "Hf": 0.02, "Nb": 0.0, "Sc": 0.03}, "lowest_empty_state_shares": {"O": 0.32, "Si": 0.03, "Hf": 0.0, "Nb": 0.65, "Sc": 0.01}, "threshold_shift_V": 0.614, "largest_force_left_eV_per_angstrom": 0.108, "dopants": {"Nb": {"effective_coordination_number": 4.32, "oxygen_bond_angstrom": 1.901, "share_of_its_oxygens_on_Si": 0.3, "share_of_its_oxygens_on_Hf": 0.41}, "Sc": {"effective_coordination_number": 4.89, "oxygen_bond_angstrom": 2.071, "share_of_its_oxygens_on_Si": 0.28, "share_of_its_oxygens_on_Hf": 0.48}}, "Si_O_Si_bridges": 41, "oxygens_on_one_Si": 14, "O_O_bonds": 0}, "structure_from_the_learned_potentials": {"cell_angstrom": [10.5, 10.5, 31.0], "elements": "O O O O O Si Si O Si Si Si O Si Si O O O Si O Si Si O O Si Si Si O O O O O Si O O O O O O O O Si O O O Si O O O O O O O O Si O O O Si Si O Si Si Si O Si O Si O O O O O Hf O O O Hf O Hf O O O O O O O Hf O O O Hf Hf O O O O Hf O O O O O O Hf Hf O Hf O Hf O O Hf O O Hf Hf O O Hf O Hf O Hf O Hf O Hf O O Hf O Hf O O Hf O O O O O O O Hf Hf O O O Nb Sc Nb O Nb Nb O Sc Nb Nb O O O O O O O O Sc O O Sc O O Sc O Sc O O O O O O", "tags": "101011000000111100101101001100010011001110100001010111001011010010110110211222221212112212212221212111111112222111222112211211122212121221211211111111111111111111111111111111111111", "positions_angstrom": [[8.602, 6.551, 12.305], [6.463, 9.793, 5.484], [7.253, 4.478, 12.706], [7.145, 3.904, 5.865], [4.743, 4.598, 13.785], [9.361, 0.922, 9.266], [5.062, 9.721, 6.323], [4.737, 3.018, 6.408], [2.286, 0.317, 6.402], [1.471, 7.931, 7.671], [6.609, 5.971, 8.758], [3.157, 4.156, 8.139], [0.376, 2.948, 13.278], [8.699, 4.928, 12.042], [1.354, 8.081, 9.271], [0.754, 1.974, 12.022], [5.326, 6.929, 8.383], [5.747, 4.28, 6.6], [0.49, 7.19, 11.583], [3.699, 2.698, 7.598], [1.039, 0.648, 11.139], [4.53, 1.536, 11.527], [3.79, 0.089, 5.766], [3.602, 1.0, 15.694], [8.681, 3.822, 6.433], [6.807, 9.943, 8.752], [10.285, 0.032, 10.268], [2.051, 8.2, 17.043], [4.597, 8.189, 6.213], [6.177, 4.528, 8.151], [0.676, 4.201, 8.777], [3.606, 1.91, 10.247], [8.748, 3.639, 8.053], [8.982, 10.395, 5.545], [9.932, 4.199, 12.764], [6.832, 6.2, 10.329], [1.889, 9.407, 7.114], [8.011, 6.479, 8.037], [9.646, 2.344, 9.964], [7.741, 0.677, 9.281], [2.191, 4.398, 9.414], [4.516, 2.015, 8.817], [4.884, 0.074, 16.01], [9.978, 0.842, 7.762], [9.97, 1.032, 6.146], [5.452, 10.163, 7.862], [8.366, 7.775, 5.722], [2.797, 3.315, 10.472], [2.732, 6.909, 7.419], [1.36, 9.979, 12.191], [0.962, 0.732, 5.538], [2.954, 7.994, 11.449], [2.363, 0.838, 10.184], [1.751, 7.258, 10.614], [9.45, 2.54, 5.786], [2.49, 1.681, 7.276], [5.971, 6.845, 12.856], [7.912, 9.303, 6.064], [2.567, 8.997, 12.677], [6.556, 8.967, 10.09], [9.066, 6.73, 6.777], [6.144, 5.333, 13.595], [4.341, 6.862, 7.074], [4.889, 5.607, 6.169], [4.717, 0.774, 12.964], [9.337, 5.275, 6.095], [9.686, 3.812, 9.336], [3.927, 9.841, 12.985], [0.046, 7.358, 7.107], [2.312, 5.815, 10.131], [9.004, 4.756, 10.447], [7.828, 9.237, 7.697], [9.564, 9.394, 23.976], [4.143, 5.848, 21.854], [8.133, 8.937, 12.4], [0.176, 0.644, 23.696], [6.895, 7.643, 25.066], [5.744, 2.393, 25.506], [4.304, 2.392, 23.986], [2.936, 9.385, 25.448], [1.738, 2.96, 18.697], [0.492, 5.894, 25.512], [1.812, 5.38, 16.423], [5.744, 5.897, 25.506], [8.77, 0.637, 19.433], [5.41, 7.78, 20.499], [6.896, 4.144, 25.072], [2.934, 5.888, 25.46], [6.547, 5.668, 18.361], [0.177, 4.142, 23.699], [9.561, 2.394, 23.978], [0.007, 7.853, 21.209], [2.899, 0.642, 23.501], [5.424, 4.142, 23.69], [2.935, 2.384, 25.465], [9.805, 5.858, 18.287], [9.562, 5.894, 23.974], [9.919, 2.243, 17.622], [0.492, 2.391, 25.515], [7.672, 8.652, 17.497], [6.929, 5.546, 20.931], [0.422, 8.525, 19.403], [6.774, 5.54, 15.139], [5.295, 10.173, 20.303], [1.734, 9.706, 18.296], [3.196, 9.249, 19.767], [8.991, 2.494, 15.988], [5.426, 7.64, 23.68], [4.307, 5.89, 23.985], [2.902, 7.63, 23.5], [8.183, 2.397, 25.444], [7.167, 7.543, 21.476], [1.636, 6.473, 21.17], [1.629, 8.926, 21.8], [1.644, 7.639, 25.085], [1.642, 4.139, 25.092], [8.152, 4.144, 23.487], [3.613, 6.35, 19.262], [5.084, 5.191, 20.001], [8.152, 0.648, 23.486], [6.893, 0.644, 25.069], [6.792, 8.847, 15.013], [2.381, 0.175, 21.411], [8.183, 9.394, 25.436], [1.994, 4.598, 21.496], [1.066, 0.728, 20.032], [8.239, 0.632, 21.407], [2.899, 4.131, 23.508], [0.493, 9.391, 25.513], [4.309, 9.39, 23.978], [4.919, 7.856, 17.076], [1.644, 0.64, 25.087], [3.87, 1.25, 20.494], [0.18, 7.644, 23.691], [10.319, 2.322, 19.576], [5.744, 9.394, 25.499], [8.184, 5.897, 25.438], [9.455, 9.443, 21.9], [8.154, 7.641, 23.484], [6.855, 9.551, 21.479], [9.527, 6.086, 21.827], [5.422, 0.644, 23.684], [8.882, 5.266, 20.019], [3.358, 7.674, 21.138], [9.582, 2.065, 21.752], [3.595, 2.464, 16.504], [6.007, 0.037, 18.449], [3.422, 2.373, 18.71], [0.856, 9.222, 15.482], [7.024, 7.698, 11.537], [6.499, 1.414, 20.669], [7.777, 10.119, 14.189], [6.032, 9.242, 16.848], [8.573, 7.61, 20.084], [3.274, 6.657, 17.321], [10.491, 5.794, 16.493], [6.214, 4.788, 16.805], [10.498, 9.927, 17.27], [7.884, 0.792, 15.623], [9.471, 4.468, 15.775], [9.648, 9.588, 14.288], [1.783, 8.278, 13.901], [9.969, 2.099, 14.321], [4.133, 9.501, 21.966], [5.25, 3.388, 18.779], [9.153, 9.268, 18.576], [3.441, 3.825, 20.459], [10.24, 7.227, 15.336], [7.011, 2.056, 18.83], [4.4, 5.019, 16.541], [7.121, 3.103, 16.852], [10.052, 7.878, 13.121], [3.151, 0.657, 18.112], [3.301, 3.894, 14.964], [3.992, 1.658, 14.172], [8.394, 3.396, 19.54], [6.307, 0.51, 13.203], [1.682, 3.568, 13.979], [0.298, 4.132, 20.513], [2.21, 0.2, 15.649]]}, "structure_after_r2SCAN": {"cell_angstrom": [10.5, 10.5, 31.0], "elements": "O O O O O Si Si O Si Si Si O Si Si O O O Si O Si Si O O Si Si Si O O O O O Si O O O O O O O O Si O O O Si O O O O O O O O Si O O O Si Si O Si Si Si O Si O Si O O O O O Hf O O O Hf O Hf O O O O O O O Hf O O O Hf Hf O O O O Hf O O O O O O Hf Hf O Hf O Hf O O Hf O O Hf Hf O O Hf O Hf O Hf O Hf O Hf O O Hf O Hf O O Hf O O O O O O O Hf Hf O O O Nb Sc Nb O Nb Nb O Sc Nb Nb O O O O O O O O Sc O O Sc O O Sc O Sc O O O O O O", "tags": "101011000000111100101101001100010011001110100001010111001011010010110110211222221212112212212221212111111112222111222112211211122212121221211211111111111111111111111111111111111111", "positions_angstrom": [[8.56, 6.528, 12.218], [6.463, 9.793, 5.484], [7.213, 4.443, 12.555], [7.145, 3.904, 5.865], [4.688, 4.618, 13.623], [9.414, 0.887, 9.29], [5.062, 9.721, 6.323], [4.737, 3.018, 6.408], [2.286, 0.317, 6.402], [1.471, 7.931, 7.671], [6.609, 5.971, 8.758], [3.157, 4.156, 8.139], [0.325, 2.88, 13.099], [8.664, 4.909, 11.931], [1.351, 8.061, 9.278], [0.854, 1.914, 11.916], [5.326, 6.929, 8.383], [5.747, 4.28, 6.6], [0.65, 7.213, 11.667], [3.699, 2.698, 7.598], [1.188, 0.563, 11.104], [4.69, 1.637, 11.403], [3.79, 0.089, 5.766], [3.824, 1.09, 15.502], [8.681, 3.822, 6.433], [6.807, 9.943, 8.752], [10.389, -0.003, 10.266], [2.137, 8.298, 16.809], [4.597, 8.189, 6.213], [6.177, 4.528, 8.151], [0.676, 4.201, 8.777], [3.647, 1.92, 10.218], [8.748, 3.639, 8.053], [8.982, 10.395, 5.545], [9.942, 4.174, 12.585], [6.809, 6.208, 10.326], [1.889, 9.407, 7.114], [8.011, 6.479, 8.037], [9.662, 2.328, 9.966], [7.795, 0.617, 9.335], [2.189, 4.378, 9.409], [4.516, 2.015, 8.817], [5.15, 0.233, 15.77], [9.978, 0.842, 7.762], [9.97, 1.032, 6.146], [5.452, 10.163, 7.862], [8.366, 7.775, 5.722], [2.779, 3.286, 10.458], [2.732, 6.909, 7.419], [1.67, 9.971, 12.19], [0.962, 0.732, 5.538], [3.126, 7.963, 11.308], [2.479, 0.782, 10.131], [1.837, 7.253, 10.6], [9.45, 2.54, 5.786], [2.49, 1.681, 7.276], [5.939, 6.859, 12.799], [7.912, 9.303, 6.064], [2.954, 8.997, 12.556], [6.486, 8.966, 10.058], [9.066, 6.73, 6.777], [6.109, 5.315, 13.438], [4.341, 6.862, 7.074], [4.889, 5.607, 6.169], [4.959, 0.826, 12.779], [9.337, 5.275, 6.095], [9.695, 3.786, 9.315], [4.381, 9.804, 12.627], [0.046, 7.358, 7.107], [2.319, 5.784, 10.137], [8.969, 4.778, 10.348], [7.828, 9.237, 7.697], [9.673, 9.413, 23.573], [4.174, 5.866, 21.489], [8.197, 8.964, 12.202], [0.286, 0.663, 23.294], [7.005, 7.663, 24.664], [5.854, 2.413, 25.104], [4.414, 2.411, 23.584], [3.045, 9.405, 25.046], [1.912, 3.003, 18.287], [0.601, 5.914, 25.109], [1.983, 5.475, 16.021], [5.854, 5.916, 25.104], [8.935, 0.728, 19.067], [5.553, 7.574, 20.206], [7.006, 4.164, 24.669], [3.044, 5.908, 25.057], [6.845, 5.763, 18.059], [0.287, 4.161, 23.297], [9.671, 2.413, 23.576], [0.166, 7.925, 20.738], [3.008, 0.662, 23.098], [5.534, 4.161, 23.288], [3.045, 2.404, 25.062], [10.037, 5.924, 17.923], [9.672, 5.913, 23.572], [10.093, 2.318, 17.289], [0.602, 2.41, 25.113], [7.916, 8.606, 17.07], [7.131, 5.612, 20.63], [0.588, 8.724, 19.007], [6.812, 5.487, 14.935], [5.343, 10.461, 19.883], [1.956, 9.996, 17.863], [3.296, 9.385, 19.418], [9.084, 2.565, 15.724], [5.535, 7.659, 23.278], [4.417, 5.909, 23.583], [3.011, 7.649, 23.098], [8.293, 2.417, 25.041], [7.378, 7.654, 21.078], [1.766, 6.559, 20.71], [1.722, 8.992, 21.459], [1.754, 7.658, 24.683], [1.752, 4.158, 24.689], [8.262, 4.163, 23.084], [3.756, 6.522, 18.881], [5.287, 5.434, 19.681], [8.261, 0.667, 23.084], [7.002, 0.664, 24.667], [7.027, 9.024, 14.626], [2.491, 0.222, 21.038], [8.293, 9.414, 25.034], [2.204, 4.709, 21.09], [1.247, 0.81, 19.607], [8.338, 0.658, 21.006], [3.009, 4.151, 23.105], [0.603, 9.411, 25.111], [4.418, 9.41, 23.575], [5.118, 8.018, 16.74], [1.754, 0.659, 24.685], [3.975, 1.486, 20.384], [0.29, 7.664, 23.289], [10.482, 2.407, 19.25], [5.854, 9.413, 25.097], [8.294, 5.917, 25.036], [9.479, 9.424, 21.495], [8.264, 7.661, 23.082], [6.897, 9.618, 20.936], [9.668, 6.156, 21.408], [5.532, 0.663, 23.282], [8.981, 5.36, 19.623], [3.483, 7.752, 20.721], [9.709, 2.082, 21.364], [3.771, 2.592, 16.226], [6.332, 0.062, 18.13], [3.641, 2.598, 18.402], [1.112, 9.231, 15.162], [6.975, 7.726, 11.487], [6.64, 1.559, 20.276], [8.06, 10.36, 13.953], [6.319, 9.338, 16.488], [8.728, 7.65, 19.626], [3.459, 6.861, 16.951], [10.655, 5.854, 16.144], [6.295, 4.784, 16.625], [10.672, 10.051, 16.85], [8.063, 0.73, 15.602], [9.626, 4.525, 15.443], [9.88, 9.672, 13.971], [2.48, 8.378, 13.951], [9.726, 1.985, 13.925], [4.291, 9.546, 21.545], [5.494, 3.551, 18.362], [9.35, 9.37, 18.14], [3.63, 4.007, 19.972], [10.422, 7.305, 14.986], [7.261, 2.083, 18.424], [4.496, 5.126, 16.369], [7.28, 3.115, 16.527], [9.912, 7.871, 12.956], [3.678, 0.799, 18.012], [3.205, 4.069, 14.838], [4.029, 1.562, 13.925], [8.577, 3.472, 19.162], [6.567, 0.788, 13.051], [1.55, 3.414, 13.991], [0.52, 4.169, 20.171], [2.441, 0.278, 15.786]]}, "run_times": ["melt and quench of 2 cells with the learned potential PET-MAD, 64 runs (180 atoms): 2,268 to 5,567 s each on 4 vCPUs (AMD EPYC, Intel Xeon).", "r²SCAN relaxation, 128 runs (180 atoms): 93 to 1,139 s each on 16 vCPUs (AMD EPYC, Intel Xeon).", "HSE06 single point, 4 runs (180 atoms): 490 to 1,133 s each on 16 vCPUs (AMD EPYC, Intel Xeon)."]}